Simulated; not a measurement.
{"subject": "Segregation of W to the coherent interface of Ir(111) with Ru(0001)", "series": ["Guests at the coherent interface of Ir(111) with Ru(0001), in which the guest changes", "W at the interfaces of Ir (fcc), in which the other material or the faces that meet changes"], "method": "Plane-wave PAW r²SCAN, at a cutoff of 570 eV, with no spin–orbit coupling, zero-point energy or entropy. The periodic cell has 120 sites and one guest for every 0.77 nm² of the interface, 9.4 Å from its images. Its size is fixed, and its second interface, whose atoms are held, is 13.3 Å away across the Ir. The learned potential PET-MAD proposed forms at the interface from 16 starts. r²SCAN relaxed 2 of those forms, mostly the likeliest to be lowest. The perfect crystal, in a cell of 108 sites, was searched likewise. The starts had the guest both on sites and in holes, and an atom that it replaces goes to the perfect crystal. A guest beside a vacancy wasn't tried, and a large one may lie lower there. Nor was it tried on the sites of the Ru or inside that, where it may lie lower. Relaxations ran to 0.015 eV/Å, looser than the program's default, on 6 k-points with a Gaussian smearing of 0.25 eV. Each energy is a single point on 36 k-points, at a smearing of 0.15 eV, with a search for lower electronic states, extrapolated to no smearing. In those the program solves a few k-points and interpolates to the rest, which isn't its default, and the search's trials take a coarser mesh. The other cells' meshes are about as dense. The other methods are such single points on r²SCAN's lowest structures, scaled to their own volume of Ir: PBEsol (360 eV, lengths × 0.9959) and RPBE (360 eV, lengths × 1.011). Neighbours are an element's atoms up to 1.25 times as far as its nearest. A segregation energy is a form's energy less that of the guest's lowest form in the perfect crystal, so a negative one means that the interface binds it. Whether the guest would dissolve or precipitate isn't tested.", "known_errors": "In our tests on 6 cases at interfaces, twice the area moved the lowest segregation energy by 0.04 eV on average (8% of the mean size, and at most 0.11 eV), and the change in the work of separation by 0.07 eV on average (8% of the mean size, and at most 0.18 eV). Harder searches on other potentials found a form over 0.05 eV lower, in the bulk or at the interface, in none of 20 random cases, and on the faces in 4 of 20. None of those tests had a compound wire or SiO2. ", "lab_check": "Too few measurements could be compared to pass or fail our segregation energies at interfaces. Against the only one, a loosely measured enthalpy at Al's interface with Al₂O₃, r²SCAN bound the guest too weakly, by 57% of the measured size.", "clean_interface": {"method": "r²SCAN", "surface_cells_of_wire_and_partner": [1, 1], "angle_between_their_shortest_lattice_vectors_deg": 0.0, "wire_strain_percent": 0, "partner_principal_strains_percent": [0.5, 0.5], "wire_thickness_A": 13.3, "partner_thickness_A": 8.5, "wire_atoms_in_a_full_layer": 12, "wire_atoms_added_at_the_interface": 0, "wires_outer_layers": [{"atoms": 12, "spacing_from_the_partners_first_layer_A": 2.17}], "pairs_across_the_interface": {"Ir-Ru": {"shortest_A": 2.68, "within_3.44_A": {"pairs_per_nm2": 46.9, "mean_A": 2.68}}}, "work_of_separation_J_m2": 5.48, "work_of_parting_one_layer_within_the_wire_J_m2": 4.76, "found_by": "learned potentials' searches over translations and the number of the wire's atoms, with the lowest forms relaxed in r²SCAN. The orientation and termination were chosen, and the interface was kept sharp."}, "in_the_perfect_crystal": [{"form": "in place of Ir", "r²SCAN": {"site_without_the_guest": {"neighbours": "12 Ir at a mean 2.72 Å", "Voronoi_volume_A3": 14.2}, "guest_to_neighbours_A": {"Ir": [2.7, 2.7, 2.7, 2.7, 2.7, 2.7, 2.7, 2.7, 2.7, 2.7, 2.7, 2.7]}, "guest_Voronoi_volume_A3": 14.0, "largest_move_of_the_host_A": 0.03, "guest_Bader_charge_e": 1.37}}], "at_the_interface": [{"form": "in place of Ir, 3.3 Å from the plane", "such_places_per_nm2": 15.62, "r²SCAN": {"site_without_the_guest": {"neighbours": "12 Ir at a mean 2.72 Å", "Voronoi_volume_A3": 14.3}, "guest_to_neighbours_A": {"Ir": [2.69, 2.69, 2.69, 2.7, 2.7, 2.7, 2.7, 2.7, 2.7, 2.74, 2.74, 2.74]}, "guest_Voronoi_volume_A3": 14.0, "largest_move_of_the_host_A": 0.03, "guest_Bader_charge_e": 1.35, "segregation_energy_eV": 0.18}}, {"form": "in place of Ir, 1.1 Å from the plane", "such_places_per_nm2": 15.62, "r²SCAN": {"site_without_the_guest": {"neighbours": "3 Ru at a mean 2.68 Å and 9 Ir at a mean 2.73 Å", "Voronoi_volume_A3": 14.1}, "guest_to_neighbours_A": {"Ru": [2.69, 2.69, 2.69], "Ir": [2.7, 2.7, 2.7, 2.7, 2.7, 2.7, 2.72, 2.72, 2.72]}, "guest_Voronoi_volume_A3": 14.0, "largest_move_of_the_host_A": 0.02, "guest_Bader_charge_e": 1.24, "segregation_energy_eV": 0.43}}], "lowest_form": {"segregation_energy_eV": {"r²SCAN": 0.18, "PBEsol": 0.16, "RPBE": 0.17}, "agreement": "The methods agree on the sign. In r²SCAN, PBEsol and RPBE the guest prefers the bulk. They span 0.02 eV, or 11% of the largest."}, "cohesion": {"method": "The cell is parted between its two materials by 13 Å of vacuum, with a dipole correction, and relaxed. The change in the work of separation is the guest's energy on the faces less that in its lowest form at the interface (Rice and Wang's measure), so a positive one strengthens it and a negative one embrittles it. This is ideal brittle parting, with no plasticity, and it matters only as far as the guest gathers there. r²SCAN relaxed 2 of the potential's forms on the faces. The two materials stay joined at the cell's second interface.", "lab_check": "This sort missed its lab check, of the sign of a guest's effect on adhesion. With the guest in the lowest form that counted on either face, r²SCAN (in some cases r²SCAN+rVV10) had the right sign in 12 of 13 cases where it lowers a measured adhesion, and in 6 of 11 where it raises one (3 of 11 before we found values on oxides' faces unsound, and stopped counting them). With the guest kept on the wire's face those were 9 of 13 and 9 of 11. Most of the measurements are loose, and a bare face can be far more reactive than a real one.", "doubts": ["Some of these results are doubtful; see the notes after them."], "with_the_guest_on_the_face_of_the_wire": {"form": "in place of Ir, 2.1 Å beneath the outermost plane of the face of Ir", "r²SCAN": {"site_without_the_guest": {"neighbours": "12 Ir at a mean 2.71 Å", "Voronoi_volume_A3": 14.0}, "guest_to_neighbours_A": {"Ir": [2.62, 2.63, 2.63, 2.69, 2.69, 2.69, 2.69, 2.69, 2.69, 2.75, 2.76, 2.76]}, "guest_Voronoi_volume_A3": 13.8, "largest_move_of_the_host_A": 0.03, "guest_Bader_charge_e": 1.43, "change_in_work_function_eV": -0.06, "segregation_energy_eV": -0.35}, "change_in_work_of_separation_eV_per_guest": {"r²SCAN": -0.53, "PBEsol": -0.47, "RPBE": -0.47}, "at_this_coverage": {"r²SCAN": {"J_m2": -0.11, "percent_of_the_clean_work": -2.0}}, "agreement": "The methods agree on the sign. In r²SCAN, PBEsol and RPBE it lowers the work of separation of the interface. They span 0.06 eV, or 11% of the largest."}, "with_the_guest_on_the_face_of_the_other_material": {"form": "added, 1.7 Å beyond the outermost plane of the face of Ru", "r²SCAN": {"guest_to_neighbours_A": {"Ru": [2.33, 2.34, 2.34]}, "largest_move_of_the_host_A": 0.15, "guest_Bader_charge_e": 0.49, "change_in_work_function_eV": -0.77, "segregation_energy_eV": 2.89}, "change_in_work_of_separation_eV_per_guest": {"r²SCAN": 2.7, "PBEsol": 2.73, "RPBE": 2.57}, "at_this_coverage": {"r²SCAN": {"J_m2": 0.56, "percent_of_the_clean_work": 10.3}}, "agreement": "The methods agree on the sign. In r²SCAN, PBEsol and RPBE it raises the work of this parting, which isn't the easiest. They span 0.16 eV, or 6% of the largest."}, "notes_on_the_results": {"doubts": ["The clean Ir parts more easily within itself, so this isn't where the joint would break, and its own atoms may also gain by staying on the other face."]}}, "structure": {"about": "The lowest form at the interface, relaxed in r²SCAN, in Å, from the guest outwards. The interface is normal to z.", "cell": [[8.156, 4.709, 0.0], [-8.156, 4.709, 0.0], [0.0, 0.0, 21.83]], "atoms": "W 0.00 0.00 0.00; Ir -1.35 0.78 -2.19; Ir 0.00 -1.56 -2.19; Ir 1.35 0.78 -2.19; Ir -1.35 -2.34 0.01; Ir -2.70 0.00 0.01; Ir 1.35 -2.34 0.01; Ir -1.35 2.34 0.01; Ir 1.35 2.34 0.01; Ir 2.70 0.00 0.01; Ir -1.35 -0.78 2.25; Ir 0.00 1.57 2.25; Ir 1.36 -0.78 2.25; Ir -2.72 -1.57 -2.21; Ir 0.00 3.15 -2.21; Ir 2.72 -1.57 -2.21; Ir 0.00 -3.14 2.26; Ir -2.72 1.57 2.26; Ir 2.73 1.57 2.26; Ir -1.36 -0.78 -4.42; Ir 1.36 -0.78 -4.42; Ir 0.00 1.57 -4.42; Ru 1.36 0.79 4.43; Ru 0.00 -1.57 4.43; Ru -1.36 0.78 4.43; Ir -4.08 0.79 -2.21; Ir -1.36 -3.92 -2.21; Ir -2.72 3.14 -2.21; Ir 1.36 -3.92 -2.21; Ir 4.08 0.79 -2.21; Ir 2.72 3.14 -2.21; Ir 0.00 -4.71 0.01; Ir -4.08 2.35 0.01; Ir -4.08 -2.35 0.01; Ir -2.72 -3.14 2.25; Ir -4.08 -0.79 2.25; Ir 4.08 -0.79 2.25; Ir -5.44 0.00 0.01; Ir 5.44 0.00 0.01; Ru 2.72 -1.57 4.44; Ru 0.00 3.14 4.44; Ru -2.72 -1.57 4.44; Ir 0.00 -3.15 -4.45; Ir -2.73 1.58 -4.45; Ir 2.73 1.58 -4.45; Ir -4.07 -0.78 -4.42; Ir -2.71 -3.14 -4.42; Ru 2.71 3.14 4.43; Ru 4.07 0.78 4.43; Ir 2.72 -3.14 -4.42; Ir -1.36 3.92 -4.42; Ir 1.36 3.92 -4.42; Ir 4.08 -0.78 -4.42; Ru -2.72 3.14 4.43; Ru 1.36 -3.92 4.43; Ru -1.36 -3.92 4.43; Ru -4.08 0.78 4.43; Ir -5.43 1.57 2.25; Ir 0.00 0.00 -6.64; Ru -1.36 -0.79 6.54; Ru 1.36 -0.79 6.54; Ru 0.00 1.57 6.54; Ir -2.72 0.00 -6.64; Ir -1.36 -2.35 -6.64; Ir 1.36 -2.35 -6.64; Ir -1.36 2.36 -6.64; Ir 2.72 0.00 -6.64; Ir 1.36 2.35 -6.64; Ir -6.80 -0.78 2.25; Ir 6.80 -0.78 2.25; Ru 2.72 1.57 6.54; Ru 0.00 -3.14 6.54; Ru -2.72 1.57 6.54; Ru 4.08 -0.79 6.54; Ru -4.08 -0.79 6.54; Ir -4.07 -2.35 -6.64; Ir 4.08 -2.35 -6.64; Ir -5.44 0.00 -6.64; Ir 5.44 0.00 -6.64; Ru 5.44 1.57 6.54; Ru -5.44 1.57 6.54; Ru 1.36 0.78 8.66; Ru -1.36 0.78 8.66; Ru 0.00 -1.57 8.66; Ir -1.36 0.79 -8.89; Ir 0.00 -1.57 -8.89; Ir 1.36 0.79 -8.89; Ru 2.72 -1.57 8.66; Ru 0.00 3.14 8.66; Ru -2.72 -1.57 8.66; Ir -2.72 -1.57 -8.89; Ir 2.72 -1.57 -8.89; Ir 0.00 3.14 -8.89; Ru 6.80 -0.78 6.54; Ru -6.80 -0.78 6.54; Ru 4.08 0.78 8.66; Ru -4.08 0.78 8.66; Ir -4.08 0.79 -8.89; Ir -1.36 -3.92 -8.89; Ir 4.08 0.79 -8.89; Ru -5.44 -1.57 8.66; Ru 5.44 -1.57 8.66; Ir -8.15 0.00 -6.64; Ir -5.44 -1.57 -8.89; Ir 5.44 -1.57 -8.89; Ru -1.36 -0.78 10.77; Ru 0.00 1.57 10.77; Ru 1.36 -0.78 10.77; Ru 6.80 0.78 8.66; Ru -6.80 0.78 8.66; Ru -2.72 1.57 10.77; Ru 0.00 -3.14 10.77; Ru 2.72 1.57 10.77; Ir -6.79 0.79 -8.89; Ru -2.72 -3.14 10.77; Ru -4.08 -0.78 10.77; Ru 4.08 -0.78 10.77; Ru -5.44 1.57 10.77; Ru -6.79 -0.78 10.77; Ru 6.80 -0.78 10.77"}, "run_times": ["relaxations with the learned potential PET-MAD, which propose the guest's sites, 3 runs (108 to 120 atoms): 136 to 211 s each on 16 vCPUs (AMD EPYC).", "r²SCAN relaxation, 8 runs (108 to 120 atoms): 135 to 1,558 s each on 8 vCPUs (AMD EPYC, Intel Xeon).", "r²SCAN single point, with a search for lower electronic states, in the DFT code, 4 runs (108 to 120 atoms): 302 to 898 s each on 16 vCPUs (AMD EPYC, Intel Xeon).", "r²SCAN single point, with a search for lower electronic states, in the DFT code, 3 runs (108 to 121 atoms): 51 to 99 s each on one H100.", "PBEsol stresses of the perfect crystal, for its lattice, in the DFT code (1 atoms): 5 s on 16 vCPUs (AMD EPYC).", "PBEsol single point, with a search for lower electronic states, in the DFT code, 2 runs (108 atoms): 196 to 472 s each on 8 vCPUs (AMD EPYC, Intel Xeon).", "RPBE stresses of the perfect crystal, for its lattice, in the DFT code (1 atoms): 5 s on 16 vCPUs (AMD EPYC).", "RPBE single point, with a search for lower electronic states, in the DFT code, 2 runs (108 atoms): 175 to 277 s each on 8 vCPUs (AMD EPYC).", "PBEsol single point, with a search for lower electronic states, in the DFT code, 4 runs (120 to 121 atoms): 347 to 1,556 s each on 16 vCPUs (AMD EPYC, Intel Xeon).", "RPBE single point, with a search for lower electronic states, in the DFT code, 4 runs (120 to 121 atoms): 327 to 917 s each on 16 vCPUs (AMD EPYC, Intel Xeon).", "r²SCAN relaxation (120 atoms): 16 s on one H200.", "r²SCAN relaxation, 3 runs (120 to 121 atoms): 352 to 473 s each on 16 vCPUs (AMD EPYC, Intel Xeon).", "r²SCAN single point, with a search for lower electronic states, in the DFT code (120 atoms): 90 s on one H200.", "r²SCAN single point, with a search for lower electronic states, in the DFT code, in which at least one calculation stopped for want of memory, 2 runs: 333 to 357 s each on 16 vCPUs (AMD EPYC 9755, Intel Xeon 6975P-C).", "PBEsol single point, with a search for lower electronic states, in the DFT code (120 atoms): 49 s on one H100.", "RPBE single point, with a search for lower electronic states, in the DFT code (120 atoms): 33 s on one H100."]}